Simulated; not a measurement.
{"formula": "TlPt2Se3", "space_group": "P-3m1", "property": "elastic stiffness", "method": {"name": "r²SCAN, from the stresses under strains of about 1% with the atoms relaxed, at 0 K", "program": "dft", "known_error": "In our tests of r²SCAN on semiconductors and insulators without moments, the bulk modulus was typically 6% from the measured one (167 crystals), and the shear modulus 4%, mostly too high (57)."}, "notes": ["The constants are the independent ones, in Voigt's notation, with x along a and y in the plane of a and b.", "The first three moduli are a polycrystal's, as Hill's means of Reuss's and Voigt's bounds, and they give the sound speeds and the Debye temperature. The hydrostatic bulk modulus is a single crystal's, in the limit of zero pressure. The minimum conductivity is Cahill's estimate of what vibrations alone would carry in the same solid fully disordered, at high temperature, and isn't the crystal's.", "An elastically stable crystal can still have unstable vibrations.", "The values leave out spin–orbit coupling."], "caution": "Some of these results are doubtful; see the notes after them.", "structure": {"cell": {"a": 7.465, "c": 6.019}, "sites": [["Tl", "2d", "1/3", "2/3", 0.3448], ["Pt", "1a", 0, 0, 0], ["Pt", "3e", 0.5, 0, 0], ["Se", "6i", 0.1695, 0.8305, 0.7916]], "relaxed_in": "r²SCAN", "starting_structure": "a calculated one from the Materials Project"}, "values": {"bulk_modulus_GPa": 31.9, "shear_modulus_GPa": 18.7, "young_modulus_GPa": 46.9, "poisson_ratio": 0.25, "elastically_stable": true, "elastic_constants_GPa": {"C11": 104, "C12": 34.4, "C13": 17.8, "C33": 23.1, "C44": 12.3, "C14": 6.1}, "density_g_per_cm3": 9.51, "hydrostatic_bulk_modulus_GPa": 22.6, "bulk_modulus_bounds_GPa": [22.6, 41.2], "shear_modulus_bounds_GPa": [14.8, 22.6], "universal_anisotropy_index": 3.5, "bulk_over_shear_modulus": 1.71, "young_moduli_along_x_y_z_GPa": [80.6, 80.6, 18.5], "linear_compressibilities_along_x_y_z_per_TPa": [2.07, 2.07, 40.1], "longitudinal_sound_speed_km_per_s": 2.44, "transverse_sound_speed_km_per_s": 1.4, "mean_sound_speed_km_per_s": 1.56, "debye_temperature_K": 160, "minimum_lattice_thermal_conductivity_W_per_m_K": 0.35}, "ground_state": {"method": "r²SCAN", "program": "dft", "energy_above_hull_meV_per_atom": 0, "magnetic_order": "none"}, "notes_on_the_results": {"notes": ["The crystal is so anisotropic that its polycrystal's moduli are only a rough guide.", "The remaining notes are on the crystal's structure and ground state.", "Without spin–orbit coupling, a narrow gap in r²SCAN of a compound of Sb, Te, Hg or Tl can be too wide as well as too narrow."]}, "run_times": {"this_property": ["r²SCAN relaxation in a fixed cell for the elastic constants, 5 runs (12 atoms, 243 k-points): from 10 s (1 step) to 41 s (4 steps) on 16 vCPUs (AMD EPYC), summing to 2.5 min."]}}